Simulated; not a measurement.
{"material": "amorphous Si₅₇C₃₇H₆ at 2.329 g/cm³", "nominal_atomic_percent": {"C": 37.0, "H": 6.0, "Si": 57.0}, "how_its_cells_were_made": "Learned potentials (NEPs) cooled 6 melts of about 102 atoms (starting temperature 3300 to 3700 K) at 29 to 460 K/ps, at the stated density. Of several coolings of each, the amorphous one of lowest energy was annealed by the learned potential PET-MAD. The amorphous ones were 5 from the NEP fitted to PBEsol. VASP, in r²SCAN+rVV10 without spin, then relaxed each glass's atoms at 0 K. Springs hindered gas molecules from forming while it was hot. The density is an input. So fast a quench leaves far more dangling bonds than a real film has, and the composition may really crystallise or unmix.", "remarks": ["Some of these results are doubtful; see the notes after them."], "cell": "Number 4 of 5. One cell's values scatter about the glass's.", "atoms_in_the_cell": {"C": 38, "H": 6, "Si": 58}, "structure": {"method": "A learned potential's quench, last relaxed in r²SCAN+rVV10 by our DFT code.", "cubic_cell_side_angstrom": 11.425, "positions_angstrom": {"C": [[2.17, 0.13, 8.96], [4.54, 0.14, 1.86], [7.02, 10.17, 0.97], [9.76, 11.2, 1.18], [2.52, 0.85, 3.55], [6.35, 2.07, 1.35], [11.22, 10.2, 10.09], [9.2, 8.92, 3.08], [1.05, 9.01, 7.78], [2.41, 8.97, 10.63], [7.14, 7.19, 1.34], [9.41, 8.53, 8.2], [1.99, 0.16, 0.57], [0.2, 2.27, 1.96], [11.03, 4.56, 11.08], [2.16, 11.36, 6.21], [11.11, 11.11, 3.98], [8.75, 6.03, 10.37], [10.13, 6.53, 1.79], [3.75, 7.11, 8.63], [4.63, 10.29, 4.7], [8.99, 2.47, 11.41], [0.08, 7.12, 9.75], [11.15, 1.49, 10.3], [7.24, 11.24, 3.46], [8.35, 4.59, 1.84], [0.01, 6.56, 6.57], [7.93, 6.34, 4.16], [9.14, 2.01, 3.08], [4.72, 9.95, 8.42], [11.39, 1.97, 5.22], [6.58, 8.23, 10.04], [0.28, 9.04, 1.49], [10.64, 0.07, 7.48], [9.17, 8.66, 11.31], [8.34, 11.13, 9.8], [2.88, 9.06, 2.47], [10.65, 4.65, 4.15]], "H": [[6.0, 5.6, 10.76], [10.55, 9.07, 5.79], [5.21, 3.24, 10.43], [7.25, 2.01, 5.22], [1.29, 6.76, 2.72], [4.23, 6.61, 2.43]], "Si": [[1.78, 6.61, 5.78], [2.79, 5.57, 7.69], [10.49, 0.8, 2.49], [1.18, 0.61, 4.74], [10.65, 1.79, 8.48], [8.18, 1.13, 4.41], [10.75, 2.94, 3.67], [3.46, 10.32, 9.71], [0.32, 5.89, 8.31], [6.26, 9.65, 3.98], [3.75, 2.11, 4.47], [1.91, 9.7, 0.96], [9.49, 5.47, 3.14], [4.01, 7.81, 1.54], [10.57, 5.05, 5.89], [10.2, 0.51, 5.58], [1.92, 1.52, 1.88], [7.63, 9.61, 10.74], [5.08, 0.45, 5.54], [5.62, 1.92, 11.0], [0.87, 8.78, 9.6], [0.41, 7.16, 1.57], [2.7, 3.25, 6.76], [9.53, 5.35, 0.52], [0.92, 6.04, 11.03], [11.1, 9.36, 3.3], [10.9, 2.81, 0.19], [9.88, 4.78, 9.47], [1.05, 10.83, 7.6], [3.06, 1.05, 7.58], [3.09, 9.76, 5.68], [8.09, 8.23, 4.5], [3.6, 10.7, 3.14], [7.17, 5.83, 2.53], [8.1, 2.78, 1.6], [3.15, 7.23, 10.6], [8.39, 6.13, 5.98], [7.79, 8.11, 7.17], [9.78, 10.37, 8.77], [6.11, 8.72, 1.72], [2.69, 8.18, 7.32], [3.88, 0.29, 0.12], [0.28, 3.1, 6.7], [10.9, 8.28, 7.01], [10.53, 9.76, 0.31], [4.47, 2.09, 2.13], [6.33, 0.25, 1.85], [8.68, 2.79, 9.45], [7.04, 1.04, 9.27], [7.04, 6.67, 10.87], [9.67, 7.57, 9.89], [9.45, 0.74, 11.03], [1.82, 8.48, 4.06], [8.42, 10.4, 2.23], [5.45, 8.31, 8.67], [5.35, 0.13, 7.82], [1.01, 0.25, 10.37], [8.92, 7.84, 1.54]]}}, "density": {"method": "It's an input.", "g_per_cm3": 2.33}, "pressure": {"method": "The static pressure at that density, in r²SCAN+rVV10 by our DFT code.", "known_error": "It was within 1.5 GPa of VASP's in 19 films. It depends on the quench, and isn't a prediction of a deposited film's stress.", "gpa": -1.8}, "thermal_conductivity": {"method": "Calculated by the harmonic theory of Allen and Feldman, in r²SCAN+rVV10 without spin, by our plane-wave PAW DFT code. That relaxed the cell's atoms again at its volume, to 0.003 eV/Å, and found its force constants by perturbation theory, at 500 eV and the k-point (¼, ¼, ¼). They were interpolated to 4×4×4 wavevectors. The long-ranged forces of the Born charges are left out in this cell, where the filled and empty levels at that k-point, which may be a defect's, lie within 0.5 eV, and the levels there are smeared by 0.05 eV. A mode's diffusivity sums its couplings to the others by the heat flux, and we gave that sum's delta function a Gaussian's standard deviation of 1.5 meV, which is four spacings of the lower half of the modes. The modes have Bose–Einstein statistics, and the structure is frozen at every temperature. Anharmonicity, the long free paths of sound waves, any electrons' heat and a film's interfaces are left out.", "known_error": "It failed its check, and can read far too low. For 17 films of silicon nitride, silicon and carbon at room temperature, it gave a median 0.7 of the measured value, and 0.4 to 1.0 for eight in ten. It told them apart no better than one constant does. Hydrogenated silicon came out at a third of the measured value, and a bulk diamond-like carbon at under a tenth. Three carbon films read 0.8 to 1.5 at room temperature, and 0.4 to 0.9 at 100 K.", "cautions": ["Some of these results are doubtful; see the notes after them."], "at_300_k_w_per_m_k": 0.732, "along_x_y_and_z_at_300_k_w_per_m_k": [0.701, 0.693, 0.804], "by_temperature_w_per_m_k": {"100 K": 0.323, "150 K": 0.49, "200 K": 0.604, "250 K": 0.68, "300 K": 0.732, "400 K": 0.796, "500 K": 0.83, "600 K": 0.851}, "notes_on_the_results": {"cautions": ["In this cell, halving or doubling the Gaussian changes the value at 100 K by 14%."]}}, "notes_on_the_results": {"remarks": ["1 of the 6 melts ended with crystallites or stacked layers, and is left out."]}, "run_times": ["r²SCAN+rVV10 relaxation, perturbation theory and Allen–Feldman sums in our DFT code (102 atoms): 671 s on 16 vCPUs (AMD EPYC)."]}